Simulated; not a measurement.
{"material": "IrSi on InAs(001)", "family": "semiconductors under one contact", "design": {"semiconductor": "InAs", "face": "(001)", "contact": "IrSi"}, "name": "IrSi on InAs(001)", "semiconductor": "InAs", "semiconductor_face": "(001)", "contact": "IrSi", "contact_structure": "MnP type", "contact_space_group": "Pnma", "spin": "none, so any magnetic order is left out", "terminating_element": null, "segregated_element": null, "method": "Periodic cells of alternating semiconductor and contact, each with two interfaces and its own orientation of the contact, which takes the strain. The learned potential PET-MAD chose each cell's endings and arrangement. Our DFT code then relaxed all but the semiconductor's middle in r²SCAN (PAW, 480 eV). A barrier joins r²SCAN's Fermi level to the bulk's HSE06 band edges through the electrostatic potential in that middle, with spin–orbit coupling in the valence edge. It and the interface energy are means of the cell's two interfaces. The interface energy is against the bulk semiconductor and the strained contact, whose strain energy is the learned potential's, at the chemical potentials given, which are in the middle of any range that is left free, and against the pure element for any added atoms. That with no reservoir has each cell at the potentials that favour it least, of those that the two crystals allow. A relaxation has settled once its forces are under 0.12 eV/Å and the next step promises under 0.03 eV, or once they are under 0.35 eV/Å and two steps have gained under 0.03 eV.", "check_against_measurements": {"summary": "The calculated electron barriers were compared with 84 published values, for cleanly laid metals and a few silicides on 16 semiconductors, and their difference between two semiconductors under one contact was 0.42 eV off (root mean square), or 0.38 eV without two partly finished cases. Diamond, SiC, GaN and ZnO were then set aside, as their barriers had been 0.6 to 1.2 eV off in separate checks of changing the contact, and on the other eleven it was 0.30 eV off, against 0.58 eV for predicting none, with barriers that were 0.16 eV too low on average, and nearly 0.4 eV on ZnS, ZnTe and CdTe. The difference between two contacts on one III–V crystal was worse than predicting none, and so was that between two nitrides or other such compounds on Si or Ge. On Ge, counting a later comparison, six of the seven contacts that were calculated under 0.35 eV measure 0.49 to 0.60. The ordered alloys, InAs, GaSb, AlSb, AlP, BP, BAs, BeTe, CdSe, the polar faces of CdS, compound contacts on any of these but Si and Ge, hole barriers, interface energies and the effect of changing the face are unchecked.", "properties": {"electron barrier": {"bar": "missed, with an error in a change of 0.42 eV, against a bar of 0.40 and 1.50 for predicting no change, once two partly finished cases are counted", "least_change_taken_as_resolved": "0.45 eV"}}, "failed": {"a barrier's change between two contacts on one III–V crystal": "an error in a change of 0.22 eV, against a bar of 0.40 and 0.17 for predicting no change", "a barrier's change between two nitrides or other such compounds on Si or Ge": "an error in a change of 0.36 eV, against a bar of 0.40 and 0.26 for predicting no change"}}, "notes": ["with one cell, the barrier is that of the arrangement found, and another search could give a different one", "arsenic's chemical potential is against its layers as r²SCAN relaxed them, which lie much further apart than in grey arsenic", "every interface is clean and at 0 K; the search lets the outer 3 to 4 Å of each crystal mix, which for a reactive metal can take up most or all of the contact, as that may be only 11 Å thick", "the search is short and can miss the lowest arrangement, and the barriers have no image lowering or band bending", "the k-mesh is shifted to leave out the zone's centre, so states at a band's very edge aren't sampled; a negative barrier means that the Fermi level lies in the band, and its size is rough", "VASP supplied the band edges' small steps from the k-mesh to the true extrema, and the spin–orbit shift"], "caution": "Some of these results are doubtful; see the notes after them.", "electron_barrier_eV": -0.72, "hole_barrier_eV": 0.97, "hse06_band_gap_eV": 0.25, "interface_energy_J_per_m2": 1.01, "interface_energy_with_no_reservoir_J_per_m2": 1.17, "values_are": "means over the cells", "cells_without_a_result": 0, "barrier_standard_error_eV": 0.14, "barrier_standard_error_is": "from the 0.14 eV by which such a contact's cells usually scatter", "chemical_potentials_against_the_elements_eV": {"In": -0.39, "As": -0.39, "Ir": -0.73, "Si": -0.73}, "cells": [{"contact_face": "(110)", "contact_strains_percent": [-2.5, -5.0], "area_angstrom2": 37.3, "formula": "As18In16Ir18Si18", "electron_barrier_eV": -0.72, "hole_barrier_eV": 0.97, "interface_energy_J_per_m2": 1.01, "k_mesh": [4, 4, 1], "largest_force_eV_per_angstrom": 0.051, "relaxation_settled": true, "thickest_mixed_layer_angstrom": 0.0, "contact_atoms": 36, "contact_atoms_over_3.6_angstrom_from_the_semiconductors": 22, "structure_from_the_learned_potential": {"lattice_angstrom": [[4.319, 4.319, 0.0], [-4.319, 4.319, 0.0], [-1.915, -2.395, 39.019]], "species": ["Si", "Si", "Ir", "Ir", "Si", "Si", "Ir", "Ir", "Si", "As", "As", "In", "In", "As", "As", "In", "In", "As", "As", "In", "In", "As", "As", "In", "In", "As", "As", "In", "In", "As", "As", "In", "In", "As", "As", "In", "In", "As", "As", "In", "In", "As", "As", "Si", "Ir", "Ir", "Si", "Si", "Ir", "Ir", "Si", "Si", "Ir", "Ir", "Si", "Si", "Ir", "Ir", "Si", "Si", "Ir", "Ir", "Si", "Si", "Ir", "Ir", "Si", "Si", "Ir", "Ir"], "cartesian_positions_angstrom": [[-1.0, 2.304, -16.806], [-2.972, 5.551, -16.245], [-0.839, 4.493, -15.824], [3.449, 4.536, -15.788], [0.258, 6.612, -15.378], [1.355, 4.275, -14.61], [-1.952, 6.463, -14.152], [-1.993, 2.173, -14.095], [0.189, 1.226, -13.896], [-0.796, 4.244, -13.39], [0.201, 7.578, -13.033], [-2.148, 6.482, -11.513], [2.119, 6.334, -11.452], [-2.128, 4.284, -9.991], [2.129, 4.247, -9.899], [-4.28, 4.317, -8.422], [-0.046, 4.323, -8.361], [-0.001, 2.144, -6.891], [0.003, 6.491, -6.888], [-2.16, 2.16, -5.344], [2.16, 2.16, -5.344], [-2.16, 4.319, -3.818], [2.16, 4.319, -3.818], [4.319, 4.319, -2.29], [0.0, 4.319, -2.29], [0.0, 2.16, -0.764], [0.0, 6.478, -0.764], [-2.16, 2.16, 0.764], [2.16, 2.16, 0.764], [-2.16, 4.319, 2.29], [2.16, 4.319, 2.29], [4.319, 4.319, 3.818], [0.0, 4.319, 3.818], [0.0, 2.16, 5.344], [0.0, 6.478, 5.344], [2.158, 6.528, 6.863], [-2.156, 6.44, 6.834], [2.094, 4.303, 8.352], [-2.19, 4.348, 8.45], [4.177, 4.295, 9.908], [0.013, 4.337, 9.969], [1.1, 6.686, 11.485], [-2.234, 5.686, 11.843], [-0.928, 2.351, 12.348], [0.017, 0.17, 12.55], [-0.012, 4.532, 12.606], [2.119, 3.52, 13.061], [0.136, 6.742, 13.833], [2.378, 5.614, 14.24], [-1.978, 5.645, 14.278], [-0.926, 3.508, 14.702], [0.148, 1.164, 15.255], [-3.119, 3.294, 15.718], [1.175, 3.309, 15.762], [-0.971, 6.633, 16.28], [1.36, 5.501, 16.738], [3.546, 4.488, 17.208], [-0.814, 4.5, 17.216], [0.258, 2.333, 17.744], [-2.996, 4.293, 18.258], [-1.949, 2.126, 18.693], [-1.953, 6.448, 18.778], [0.215, 5.404, 19.211], [2.575, 4.338, 19.728], [0.42, 7.584, 20.254], [0.407, 3.308, 20.259], [-2.897, 5.438, 20.734], [-1.765, 3.108, 21.193], [-0.768, 0.936, 21.708], [-0.785, 5.279, 21.753]]}, "structure_relaxed_in_r2scan": {"lattice_angstrom": [[4.319, 4.319, 0.0], [-4.319, 4.319, 0.0], [-2.021, -2.333, 38.98]], "species": ["Si", "Si", "Ir", "Ir", "Si", "Si", "Ir", "Ir", "Si", "As", "As", "In", "In", "As", "As", "In", "In", "As", "As", "In", "In", "As", "As", "In", "In", "As", "As", "In", "In", "As", "As", "In", "In", "As", "As", "In", "In", "As", "As", "In", "In", "As", "As", "Si", "Ir", "Ir", "Si", "Si", "Ir", "Ir", "Si", "Si", "Ir", "Ir", "Si", "Si", "Ir", "Ir", "Si", "Si", "Ir", "Ir", "Si", "Si", "Ir", "Ir", "Si", "Si", "Ir", "Ir"], "cartesian_positions_angstrom": [[-0.954, 2.348, -16.83], [-2.985, 5.552, -16.247], [-0.832, 4.521, -15.805], [3.445, 4.572, -15.789], [0.253, 6.638, -15.365], [1.366, 4.309, -14.603], [-1.958, 6.488, -14.148], [-2.001, 2.195, -14.078], [0.177, 1.188, -13.883], [-0.801, 4.248, -13.378], [0.176, 7.566, -12.976], [-2.189, 6.504, -11.511], [2.125, 6.314, -11.447], [-2.133, 4.286, -9.987], [2.123, 4.248, -9.858], [-4.271, 4.321, -8.422], [-0.059, 4.327, -8.358], [-0.004, 2.15, -6.869], [0.002, 6.496, -6.869], [-2.16, 2.16, -5.344], [2.16, 2.16, -5.344], [-2.16, 4.319, -3.818], [2.16, 4.319, -3.818], [4.319, 4.319, -2.29], [0.0, 4.319, -2.29], [0.0, 2.16, -0.764], [0.0, 6.478, -0.764], [-2.16, 2.16, 0.764], [2.16, 2.16, 0.764], [-2.16, 4.319, 2.29], [2.16, 4.319, 2.29], [4.319, 4.319, 3.818], [0.0, 4.319, 3.818], [0.0, 2.16, 5.344], [0.0, 6.478, 5.344], [2.158, 6.52, 6.88], [-2.155, 6.413, 6.847], [2.094, 4.281, 8.33], [-2.191, 4.33, 8.459], [4.16, 4.266, 9.921], [0.029, 4.272, 9.98], [1.099, 6.623, 11.446], [-2.218, 5.642, 11.852], [-0.959, 2.3, 12.353], [0.048, 0.121, 12.552], [0.024, 4.483, 12.619], [2.162, 3.488, 13.074], [0.172, 6.693, 13.836], [2.425, 5.566, 14.26], [-1.944, 5.605, 14.277], [-0.912, 3.453, 14.719], [0.201, 1.162, 15.3], [-3.099, 3.282, 15.694], [1.191, 3.322, 15.73], [-0.952, 6.653, 16.276], [1.362, 5.502, 16.745], [3.555, 4.495, 17.208], [-0.82, 4.521, 17.208], [0.263, 2.353, 17.723], [-2.981, 4.344, 18.275], [-1.955, 2.172, 18.663], [-1.961, 6.494, 18.793], [0.214, 5.471, 19.175], [2.537, 4.394, 19.727], [0.386, 7.631, 20.244], [0.36, 3.37, 20.242], [-2.955, 5.493, 20.707], [-1.801, 3.18, 21.176], [-0.816, 1.004, 21.72], [-0.856, 5.352, 21.758]]}}], "notes_on_the_results": {"notes": ["in cell 1 the two interfaces together are rich in the semiconductor's anions, as the search could choose among a face's endings and add atoms; a real contact with fewer to draw on could have another barrier", "at electron barriers under 0.11 eV the Fermi level is inside r²SCAN's own conduction band, whose electrons may hold the barrier up", "the search could add or remove atoms at the chemical potentials given, as if from a reservoir, and the interface energy includes what that gained; had the two crystals been their only source, with pure elements left over, the same cells would give 1.17 J/m², or less if those elements reacted in turn", "the learned potential has this contact's own cell up to 5% from r²SCAN's, so its choice of cells, and the strain energy that the interface energy rests on, are less sure"]}, "run_times": ["structure search with the learned potential PET-MAD, 2 runs (70 to 71 atoms): 357 to 419 s each on 16 vCPUs (AMD EPYC, Intel Xeon).", "r²SCAN relaxation in our DFT code (70 atoms): 90 s on 16 vCPUs (Intel Xeon).", "r²SCAN single point in our DFT code (70 atoms): 205 s on 16 vCPUs (AMD EPYC)."]}